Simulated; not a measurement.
{"formula": "C22H29BO4", "space_group": "P1", "property": "band gap", "method": {"name": "HSE06, without phonons or spin–orbit coupling, but for the values that name the coupling", "program": "dft", "known_error": "In our tests on crystals of molecules or rare-gas atoms, HSE06's gap was 2 to 4.6 eV narrower than our G₀W₀'s and 3.8 narrower than one measured band gap, though 0.3 above one edge of absorption."}, "notes": ["Coordinates of k are in the reciprocal axes of the conventional cell."], "values": {"band_gap_eV": 4.04, "gap_type": "direct", "valence_top_at": "zone-boundary point k = (0.5, 0.5, 0)", "conduction_bottom_at": "zone-boundary point k = (0.5, 0.5, 0)", "least_direct_gap_eV": 4.04, "band_gap_with_spin_orbit_eV": 4.04}, "structure": {"cell": {"a": 6.132, "b": 9.086, "c": 10.064, "alpha": 69.05, "beta": 74.21, "gamma": 71.61}, "sites": [["C", "1a", 0, 0, 0], ["C", "1a", -0.0023, 0.2144, 0.3097], ["C", "1a", 0.0307, 0.7682, 0.2227], ["C", "1a", 0.0537, 0.5297, 0.4541], ["C", "1a", 0.1047, 0.0906, 0.8713], ["C", "1a", 0.1165, 0.103, 0.4424], ["C", "1a", 0.1351, 0.865, 0.0911], ["C", "1a", 0.161, 0.6343, 0.3105], ["C", "1a", 0.1696, 0.2361, 0.1671], ["C", "1a", 0.1672, 0.6384, 0.8822], ["C", "1a", 0.197, 0.4945, 0.5706], ["C", "1a", 0.3237, 0.968, 0.4116], ["C", "1a", 0.3498, 0.0514, 0.8287], ["C", "1a", 0.383, 0.8245, 0.0473], ["C", "1a", 0.4059, 0.5273, 0.8574], ["C", "1a", 0.4067, 0.593, 0.2636], ["C", "1a", 0.4863, 0.9212, 0.915], ["C", "1a", 0.5139, 0.6854, 0.1374], ["C", "1a", 0.686, 0.5169, 0.6416], ["C", "1a", 0.7892, 0.1669, 0.2995], ["C", "1a", 0.8006, 0.6172, 0.5018], ["C", "1a", 0.9449, 0.0346, 0.5741], ["H", "1a", -0.0016, 0.1908, 0.8008], ["H", "1a", 0.0339, 0.9767, 0.6667], ["H", "1a", 0.0562, 0.6417, 0.8123], ["H", "1a", 0.0838, 0.5962, 0.9948], ["H", "1a", 0.0791, 0.3274, 0.082], ["H", "1a", 0.1142, 0.4285, 0.6763], ["H", "1a", 0.1818, 0.7613, 0.8618], ["H", "1a", 0.2125, 0.6081, 0.5776], ["H", "1a", 0.2378, 0.1236, 0.1373], ["H", "1a", 0.2682, 0.8851, 0.3784], ["H", "1a", 0.3154, 0.2771, 0.1727], ["H", "1a", 0.3721, 0.4194, 0.5481], ["H", "1a", 0.4003, 0.4104, 0.8532], ["H", "1a", 0.3964, 0.8992, 0.51], ["H", "1a", 0.4288, 0.124, 0.7265], ["H", "1a", 0.4597, 0.0146, 0.3264], ["H", "1a", 0.5052, 0.5062, 0.9406], ["H", "1a", 0.5146, 0.487, 0.3282], ["H", "1a", 0.6749, 0.89, 0.8821], ["H", "1a", 0.6501, 0.173, 0.393], ["H", "1a", 0.7025, 0.6511, 0.1058], ["H", "1a", 0.6926, 0.6398, 0.4224], ["H", "1a", 0.7202, 0.2483, 0.2023], ["H", "1a", 0.7914, 0.7352, 0.5114], ["H", "1a", 0.7963, 0.1307, 0.5992], ["H", "1a", 0.8111, 0.0298, 0.0324], ["H", "1a", 0.8424, 0.0435, 0.2913], ["H", "1a", 0.842, 0.8032, 0.2516], ["H", "1a", 0.8821, 0.9438, 0.5572], ["B", "1a", 0.0532, 0.368, 0.4274], ["O", "1a", 0.1959, 0.2184, 0.478], ["O", "1a", 0.5337, 0.6091, 0.7205], ["O", "1a", 0.7239, 0.3699, 0.6767], ["O", "1a", 0.9168, 0.3714, 0.3381]], "relaxed_in": "r²SCAN+rVV10", "starting_structure": "a measured one from the Crystallography Open Database"}, "ground_state": {"method": "r²SCAN+rVV10", "program": "dft", "energy_above_hull_meV_per_atom": 133, "band_gap_eV": 3.37, "magnetic_order": "none"}, "notes_on_the_results": {"notes": ["The valence bands are as high at the zone-boundary point k = (0.5, 0, 0.5), to within 0.01 eV.", "Spin–orbit coupling doesn't change the gap in r²SCAN on this structure, and so is taken not to change HSE06's."]}, "run_times": {"this_property": ["HSE06 single point with band energies (56 atoms, 12 k-points, bands at 8 k-points): 83 s on 16 vCPUs (Intel Xeon).", "r²SCAN single point, 2 runs (56 atoms): 15 s (24 k-points) and 35 s (90 k-points) on 16 vCPUs (Intel Xeon).", "r²SCAN single point with band energies, 3 runs (56 atoms, 24 k-points): from 25 s (bands at 30 k-points) to 72 s (bands at 111 k-points) on 16 vCPUs (Intel Xeon), summing to 2.3 min.", "r²SCAN+SOC single point with band energies (56 atoms, 24 k-points, with a search for the band edges over many further k-points): 1.7 min on 16 vCPUs (Intel Xeon).", "Together these used 1.7 vCPU-hours.", "Of these, the runs added for a study of the band edges with spin–orbit coupling (methods run: r²SCAN, r²SCAN+SOC) used 78 vCPU-minutes.", "A calculation may also rest on runs that weren't added for it."]}}